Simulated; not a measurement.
{"formula": "La2Y", "space_group": "Immm", "property": "Bader charges", "method": {"name": "r²SCAN, with Bader's analysis of the density", "program": "our DFT code", "known_error": "In our tests on over 100 crystals, our DFT code's and VASP's mean charges of an element differed by 0.01 e in the median, and by about 0.3 e at most, in perchlorates, where our DFT code's match a calculation with all the electrons."}, "notes": ["A Bader charge is not an oxidation state: in a salt it's usually smaller, and in an alloy it also counts how the atoms share the space.", "Our own script averages the atoms' charges, and gives any maximum of the density on a bond between two like atoms of a non-metal or metalloid to those atoms.", "Electrons between the atoms, as in an electride, count as an atom's unless the density has a maximum there."], "structure": {"cell": {"a": 3.686, "b": 5.273, "c": 10.996}, "sites": [["La", "4i", 0, 0, 0.3242], ["Y", "2a", 0, 0, 0]], "relaxed_in": "r²SCAN", "starting_structure": "a calculated one from the Alexandria database"}, "values": {"mean_charges_e": {"La": -0.11, "Y": 0.22}, "mean_basin_volumes_Å3": {"La": 37.4, "Y": 32.2}}, "ground_state": {"method": "r²SCAN", "program": "our DFT code", "energy_above_hull_meV_per_atom": 33, "magnetic_order": "none"}, "run_times": {"this_property": ["Our DFT code, r²SCAN single point with Bader charges (3 atoms, 1,944 k-points): 24 s on 4 vCPUs (AMD EPYC)."]}}